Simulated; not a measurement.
{"formula": "CoPtTe4", "space_group": "P2/m", "property": "plasma frequency and Fermi velocity", "method": {"name": "r²SCAN+rVV10", "program": "The DFT code and BoltzTraP2 26.3.1", "known_error": "In our tests on 28 metals, its plasma frequencies missed the measured ones by 13% in the median and were mostly too high, most of all in the magnets Fe and FeSn, at 1.7 and 2.6 times the measured."}, "notes": ["BoltzTraP2 interpolated the bands from 1062 irreducible k-points. The sums over the Fermi surface are at 300 K, without spin–orbit coupling. The plasma frequency is Drude's, unscreened. All electrons are taken to have one mean free path λ, which isn't calculated. Correlations that make electrons heavier are left out."], "values": {"plasma_frequency_eV": 3.94, "rms_fermi_velocity_1e5_m_per_s": 7.16, "resistivity_times_mean_free_path_1e-16_ohm_m2": 24.1, "lowest_plasma_frequency_eV": 3.1, "highest_plasma_frequency_eV": 4.36, "resistivity_times_mean_free_path_along_best_axis_1e-16_ohm_m2": 19.8, "resistivity_times_mean_free_path_along_worst_axis_1e-16_ohm_m2": 38.1}, "structure": {"cell": {"a": 5.35, "b": 3.91, "c": 6.814, "beta": 90.34}, "sites": [["Co", "1a", 0, 0, 0], ["Pt", "1f", 0, 0.5, 0.5], ["Te", "2m", 0.2502, 0, 0.319], ["Te", "2n", 0.2424, 0.5, 0.8474]], "relaxed_in": "r²SCAN+rVV10", "starting_structure": "a calculated one from the Alexandria database"}, "ground_state": {"method": "r²SCAN+rVV10", "program": "dft", "energy_above_hull_meV_per_atom": 7, "magnetic_order": "none"}, "notes_on_the_results": {"notes": ["The plasma frequency is 4.36 eV along b, 4.25 at 7° from the normal to the ab plane and 3.10 at 7° from a, with a root mean square of 3.94. On their own k-mesh, these sums have 0.28 states per eV and atom at the Fermi level.", "The resistivity times λ is 19.8 × 10⁻¹⁶ Ω m² along b, 20.8 at 3° from the normal to the ab plane and 38.1 at 3° from a, with a harmonic mean of 24.1."]}, "run_times": {"this_property": ["r²SCAN+rVV10 single point with band energies, 5 runs (6 atoms, 280 k-points): from 9 s (bands at 155 k-points) to 17 s (bands at 1,062 k-points) on 16 vCPUs (AMD EPYC), summing to 57 s.", "BoltzTraP2, band interpolation and Boltzmann transport, 3 runs (6 atoms, 4 bands): from 7 s (384 irreducible k-points) to 10 s (1,062 irreducible k-points) on 4 vCPUs (AMD EPYC), summing to 25 s.", "Together these used 17 vCPU-minutes."]}}